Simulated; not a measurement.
{"formula": "ZrBe13", "space_group": "Fm-3c", "property": "orbital make-up of the electronic states", "method": {"name": "r²SCAN, with Löwdin's projections of the states", "program": "our DFT code", "known_error": "In our tests on 61 crystals, our DFT code and VASP agreed within 0.05 eV on a centre and 1 point on a share nine times in ten, but another choice of orbitals often changes a share by 10 to 60% of itself, and typically moves a centre by 0.1 eV, or by 0.3 for an early metal's d and 0.7 for a metal's p."}, "notes": ["Our DFT code projects the states on free atoms' orbitals, made orthogonal by Löwdin's method, and our own script averages over energy, so counts and shares are approximate.", "A shell's centre is the mean energy of the middle 80% of its filled states, over all its element's atoms, and its marks are the means around their 10% and 90% points. Its count includes its share of the bonds, so a formally empty shell has one too.", "Energies are from the Fermi level, and states are counted down to −17 eV. A shell may have gaps between its marks, so its centre is a mean and needn't be a level. Weight in a distant band can pull a mark far out, and the centre too.", "Densities of states are of both spins, and are converged to about 5%, except beside narrow peaks and in dips. Those at the Fermi level are averaged over about 0.1 eV, so beside a steep edge they take in its tail."], "caution": "Some of these results are doubtful; see the notes after them.", "structure": {"cell": {"a": 9.993}, "sites": [["Zr", "8a", 0.25, 0.25, 0.25], ["Be", "8b", 0, 0, 0], ["Be", "96i", 0, 0.1155, 0.1774]], "relaxed_in": "r²SCAN", "starting_structure": "a calculated one from the Materials Project"}, "values": {"filled_shells": {"Zr 4d": {"electrons_per_atom": 2.8, "centre_eV": -2.24, "lower_mark_eV": -5.3, "upper_mark_eV": -0.3}}, "states_at_the_fermi_level_per_eV_per_atom": 0.19, "mean_states_per_eV_per_atom_in_ranges_from_the_fermi_level": {"−1.5 to 0 eV": 0.15, "−0.3 to 0 eV": 0.2, "0 to 0.3 eV": 0.15, "0 to 1.5 eV": 0.11}, "shares_at_the_fermi_level_percent": {"Zr 4d": 33, "the rest": 67}, "states_at_the_fermi_level_per_eV_per_atom_of_its_element": {"Zr 4d": 0.87}}, "ground_state": {"method": "r²SCAN", "program": "our DFT code", "energy_above_hull_meV_per_atom": 0, "magnetic_order": "none"}, "notes_on_the_results": {"notes": ["Within 1.5 eV of the Fermi level the density of states, per eV and atom and averaged over about 0.1 eV, is highest (0.24) at −0.60 eV. It stays above half of that from −0.78 to +0.28 eV. Within 1.5 eV of the Fermi level it is lowest (0.050) at +1.20 eV.", "The rest of the states lies in shells that aren't named, such as most elements' outer s, or in no orbital, as between the atoms. At the Fermi level it is so large that the named shells are a poor description. Most metals' empty p shells aren't projected on, so their neighbours' counts and shares take in part of that weight."]}, "run_times": {"this_property": ["Our DFT code, r²SCAN single point with density of states (28 atoms, 6×6×6 k-mesh, 12×12×12 k-mesh for the density of states): 9 s on 16 vCPUs (AMD EPYC)."]}}